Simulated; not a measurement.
{"formula": "Rb2CuAmCl6", "space_group": "C2/m", "property": "band gap", "method": {"name": "HSE06, without phonons or spin–orbit coupling", "program": "our DFT code", "known_error": "We have no test on such magnets, and in our tests on four magnetic dioxides of actinides HSE06 missed the measured gap by 0.3 eV on average."}, "notes": ["Whether the gap is direct is judged in the zone of the magnetic cell, which is twice as large as the crystal's primitive cell and folds its bands.", "With americium this gap may depend on the code: in our one test, of its diiodide, VASP's was 0.4 eV narrower than our DFT code's.", "HSE06 with spin–orbit coupling isn't set up here for magnets.", "Spin–orbit coupling, which is left out, splits a partly filled f shell, and may change this gap markedly.", "The remaining notes are on the crystal's structure and ground state.", "Nearly all the compounds of Am from which the hull is built are copies of like elements' compounds, so a missing competing phase is likelier than usual.", "r²SCAN binds monovalent Cu in halides too weakly against divalent Cu and the metal, by 0.3 to 0.5 eV for each Cu atom in our tests against measurement. So it makes the real CuCl, CuBr and CuI unstable, and halides with less Cu too stable.", "A partly filled 5f shell has several states in r²SCAN, and a calculation can end in one that is up to 0.1 eV per atom above the lowest, with another gap and another ranking of the magnetic orders. An order of the 5f electrons can distort a crystal far more here than it really does: in our tests it strained a cubic one by 3.5%. In our tests against measurement, r²SCAN bound trivalent americium too weakly, by about 0.8 eV for each Am atom, and tetravalent by 0.4. So it can make americium divalent where it really isn't.", "The ground state's moments on americium are the spins alone, without the orbital moments that spin–orbit coupling brings. In trivalent americium, the usual kind, the orbital moment cancels the spin, so americium may really have no moment.", "r²SCAN puts the filled 5f levels of americium too high and the empty ones too low, which can close a gap.", "Without a U, r²SCAN+rVV10 can turn an insulating oxide or halide with moments into a metal.", "r²SCAN+rVV10 can give a metal moments that are too large, or that the real one lacks, and can choose the wrong order."], "caution": "The crystal's structure or ground state is in some doubt; see the notes after the results.", "values": {"band_gap_eV": 1.12, "gap_type": "direct", "least_direct_gap_eV": 1.12, "band_gap_with_spin_orbit_eV": null}, "structure": {"cell": {"a": 12.617, "b": 7.195, "c": 7.242, "beta": 123.28}, "sites": [["Rb", "4i", 0.2552, 0, 0.7651], ["Cu", "2a", 0, 0, 0], ["Am", "2d", 0, 0.5, 0.5], ["Cl", "4i", 0.244, 0, 0.2966], ["Cl", "8j", 0.0295, 0.2366, 0.7933]], "relaxed_in": "r²SCAN+rVV10", "starting_structure": "a guess, made by putting other elements into another crystal's structure, with its cell estimated from like compounds, by learned potentials and a fit to DFT's volumes"}, "ground_state": {"method": "r²SCAN+rVV10", "program": "our DFT code", "energy_above_hull_meV_per_atom": 52, "band_gap_eV": 0.0, "band_gap_with_spin_orbit_eV": 0.0, "magnetic_order": "antiferromagnetic", "kind_of_order_is_decided_in_this_method": false}, "notes_on_the_results": {"notes": ["The structure was relaxed as a metal's, since r²SCAN+rVV10 leaves it no gap.", "The remaining notes are on the crystal's structure and ground state.", "The crystal's relaxation began in space group Fm-3m with 10 atoms in the primitive cell, and didn't keep that symmetry.", "The magnetic order is undecided, since the states that were compared may fill their orbitals differently.", "Against the structure on which the magnetic orders were first compared, the lowest one's relaxation strains the crystal by up to 2.4% and shifts atoms by up to 0.41 Å."]}, "run_times": {"this_property": ["Our DFT code, HSE06 single point with band energies, 2 runs (20 atoms, 36 k-points, bands at 10 k-points, spin-polarised): 12 to 23 min each on 32 vCPUs.", "Our DFT code, PBEsol+U single point, 2 runs (20 atoms, 4 k-points, spin-polarised): 19 to 38 s each on 4 vCPUs (Intel Xeon).", "Our DFT code, PBEsol+U search for the lowest filling of the orbitals (20 atoms, 4 k-points, spin-polarised, light settings): 98 s on 4 vCPUs (Intel Xeon).", "Together these used 19 vCPU-hours."]}}